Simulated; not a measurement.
{"formula": "ScAu2", "space_group": "I4/mmm", "property": "relaxed structure and ground state", "method": {"name": "B3LYP", "program": "dft", "in_general": "The crystal is relaxed with density functional theory in a plane-wave PAW code, using B3LYP, a hybrid functional that was fitted to molecules, with a fifth of exact exchange, with spin. DFT starts from a learned potential's guess (PET-MAD or PET-OMat) where that lies near the starting structure, and from the starting structure too where the guess goes far. A few collinear magnetic orders are tried wherever a moment survives, and the relaxation keeps the starting symmetry unless such an order lowers it. All this is at 0 K, for perfectly ordered crystals, without zero-point energy, spin–orbit coupling, a Hubbard U or long-range dispersion forces. Here r²SCAN relaxes each crystal first and searches its magnetic orders. B3LYP then relaxes it again on a coarser k-mesh, and its energy is corrected to the usual mesh by the change that r²SCAN shows between the two. In HSE06, where we tested it, that leaves an error of about 2 meV per atom in an insulator, and up to 20 in a metal. Where both functionals give a crystal no moments and a gap of over 0.15 eV, and r²SCAN shows that the coarser mesh displaces its structure, that is corrected in the same way."}, "notes": ["B3LYP began from r²SCAN's result, and ran on a coarser k-mesh. Its energy is corrected to the usual mesh by the change that r²SCAN shows between the two, which in a metal leaves it uncertain by 5 to 20 meV per atom."], "structure": {"cell": {"a": 3.602, "c": 8.896}, "sites": [["Sc", "2a", 0, 0, 0], ["Au", "4e", 0, 0, 0.3382]], "relaxed_in": "B3LYP", "starting_structure": "a calculated one from the Materials Project", "before_relaxation": {"space_group": "I4/mmm", "cell": {"a": 3.544, "c": 8.777}, "sites": [["Sc", "2a", 0, 0, 0], ["Au", "4e", 0, 0, 0.3369]]}}, "values": {"volume_Å3_per_atom": 19.24, "density_g_per_cm3": 12.63, "formation_energy_eV_per_atom": -0.906, "band_gap_eV": 0.0, "magnetic_order": "none"}, "notes_on_the_results": {"notes": ["Relaxed ScAu₂: space group I4/mmm, 3 atoms in the primitive cell, 19.24 Å³ per atom, 12.63 g/cm³", "Neighbours: Sc has 10 Au (8 at 2.93 and 2 at 3.01 Å) and 4 Sc at 3.60 Å. Au has 5 Au (1 at 2.88 and 4 at 2.99 Å) and 5 Sc (4 at 2.93 and 1 at 3.01 Å).", "Formation energy: −0.906 eV per atom, from hcp Sc (space group P6_3/mmc, ferromagnetic in the lowest state that our search found in B3LYP, unlike the real metal) and fcc Au (space group Fm-3m).", "Magnetism: no moments. No lower state with moments came from a search in r²SCAN.", "r²SCAN had relaxed the crystal to 18.31 Å³ per atom.", "Band gap (B3LYP): none, so it is a metal."]}, "run_times": {"this_calculation": ["r²SCAN single point, 6 runs (3 atoms): from 3 s (576 k-points, light settings) to 12 s (3,888 k-points) on 4 vCPUs (AMD EPYC), summing to 37 s.", "r²SCAN relaxation (3 atoms, 864 k-points, 5 steps): 9 s on 4 vCPUs (AMD EPYC).", "r²SCAN relaxation (3 atoms, 4,000 k-points, 5 steps): 11 s on 16 vCPUs (AMD EPYC).", "B3LYP relaxation (3 atoms, 432 k-points, 6 steps): 4.8 min on 16 vCPUs (AMD EPYC).", "Together these used 83 vCPU-minutes."]}}